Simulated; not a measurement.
{"film": "amorphous InGaZnO₄ (cooled at 270 K/ps)", "defect": "one H in an oxygen vacancy", "method": "Plane-wave PAW DFT in our DFT code, at the one k-point (¼, ¼, ¼) and at the film's own fixed lattice. r²SCAN found the structures, with the middle of a smooth cutoff at 330 eV in the searches and then at 540 eV. HSE06, DD-PBE0 and HISS are single points at those structures, at 510 eV. DD-PBE0 has 1/ε∞ = 0.279 of exact exchange, by the film's calculated ε∞, and HISS is a double range-separated hybrid. An even number of electrons was relaxed without spin, and then tested for a lower magnetic state in r²SCAN, but in the hybrids only at saddles with a narrow gap. \"HSE06, relaxed\" is no single point, but has each structure converged again in HSE06. At each charge DFT relaxed starting structures about the site, and for a full shell that stayed there a learned potential proposed more. The lowest form at the site was taken, which needn't be the lowest in the cell. Where hops were searched, it then settled, step by step, into any lower minimum that it reaches with its electrons kept, either over less than 0.2 eV or, if that minimum is no hop away, by a way no higher than its lowest hop. Values are for the settled form unless they say otherwise. Only forms with the H on metal were searched, and a hydroxyl beside trapped electrons may lie lower. Further electrons count as the defect's if a metal within 4.2 Å of the H has a good share of them, so their trap may be a new bond beside it. Some starts at −1 moved metals or an O by 1 to 3 Å to make room for one, and how fast such a form arises is unknown. The learned potential followed up only the first round of those starts, and only where that gave a new or lower form. A formation energy has the Fermi level at the conduction edge, counts O from ½O₂ and H from ½H₂ at rest, and has Kumagai and Oba's correction for a charge's images. A level (q/q′) is the Fermi level at which those charges tie. Levels are counted from the same method's conduction edge in the perfect cell, with its atoms at rest, so a negative one is in the gap and a positive one in the band. A hop moves an O or H by over 1.5 Å to another site, or changes what an H is bonded to. It keeps any trapped electrons at every minimum and saddle on its way, and in r²SCAN has a barrier back of at least 0.15 eV. Its barrier is r²SCAN's highest saddle over the start, with no zero-point energy or correction for images. Where it has several, those within 0.1 eV of that one were tested too, and some lower ones, as where its prefactor is large. Its rate adds the waiting time over any of them that lengthens the wait by a quarter or more in some method. An untested one may still be the slowest. A rate is along that one way, and counts no time in any minimum but the start. A hop's end may fall further. A single hop may be undone, so these aren't the activation energies of diffusion. Rates are from harmonic transition-state theory with quantum modes and no thermal expansion, times Skodje and Truhlar's tunnelling factor for a parabolic barrier. A prefactor is one saddle's rate divided by exp(−barrier/kT), so it includes the zero-point energy, which the barrier leaves out. Every method's rate has r²SCAN's prefactor, in which any other mode within 15 cm⁻¹ of zero counts as 15. A site that has no such form, as one that traps nothing, has no value. A hop is a site's lowest of its sort in r²SCAN, even where the defect would sooner ionise. A site has no value where none of that sort was converged, and may have none where its search suggests a lower one, so those that have one needn't be typical. Nor has it one in a method in which the hop is shallow, with a filled level at its start or a counted saddle over the conduction edge or within 0.3 eV of it. Two sites of a cell that give the same values, as where they lead to one form, count once. Each quantity is over the sites that have it in all the methods shown, and a method that lacks over a fifth of its sites isn't shown. Sites are grouped by the metals about the vacant site, the hydroxyl's O or the hydride, and for a level about the O that was taken out.", "film's_making": "The film is modelled by 8 cubic, periodic and stoichiometric cells of 168 atoms, with no surface and no hydrogen of their own. A learned potential cooled each from a melt, at 270 K/ps from 1,900 to 700 K, at no pressure. r²SCAN relaxed the cells to zero pressure, though a cube keeps a shear stress of about 1 GPa, and aged them: it put a vacancy (neutral, and +2) or a proton at each O, or a hydride beside each metal atom, relaxed, undid that and relaxed again, and kept any form that was over 0.04 eV lower with no O–O or metal–metal bond. A wider search can still find lower ones. A sputtered or ALD film isn't made so, and its structure may differ.", "known_errors": {"levels": "At 34 sites r²SCAN's search was repeated with twice the effort and another seed. Of their 60 forms, 49 kept their energy within 0.05 eV. Seven came out lower, by up to 0.4 eV (about 30% of r²SCAN's gap), and four higher, by up to 0.75. Forms in five compositions were relaxed again in cells eight times as large, in r²SCAN at the lower cutoff and with no new search. Some bare vacancies then gave their electrons to the band, and fell by 0.4 to 1.5 eV (30% of r²SCAN's gap or more), so the small cell can hold forms that a film wouldn't. They were all three neutral ones whose filled level lay within 0.3 eV of the conduction edge, three of 13 from there to 0.7, and seven of nine at +1 within 0.6, but none of 13 deeper forms. With electrons kept at the defect, 39 levels moved by 0.05 eV (root mean square; 4% of that gap), and 81 formation energies by 0.06, but 20 others, in which more than five atoms move over 0.5 Å, by 0.18 (15%). At the same structures, 16 r²SCAN levels differed in VASP by 0.04 eV, and 40 formation energies by 0.07 (root mean squares; 3 and 5% of the gap). From each method's conduction edge, 29 levels lay on average 0.57 eV higher in r²SCAN than in the RPA with G₀W₀'s edge, and 0.40 higher in HSE06 (19 and 14% of G₀W₀'s gap). DD-PBE0's and HISS's differed from the RPA's by 2 and 5% of it (root mean squares), though their gaps are 17% wider. Those tests were made before starts that rearrange the film were added at −1. With about twice the starts, that form's energy then stayed within 0.05 eV at 11 of 16 sites, fell at two, by up to 0.7 eV (about half of r²SCAN's gap), and rose at three, by up to 0.5. In cells eight times as large, 20 forms with two electrons trapped beside one H were relaxed again too. Five of the nine whose filled level lay over r²SCAN's conduction edge or within 0.3 eV of it gave them to the band, but none of 11 deeper ones. With their electrons kept, their levels moved by 0.05 eV (root mean square; 3% of r²SCAN's gap). ", "hops": "At 34 sites r²SCAN's search was repeated with twice the effort and another seed. Of their 50 lowest barriers, 37 stayed within 0.05 eV. The rest moved by a median of 24%, and three several-fold, mostly as the defect began in another form. At the full cutoff and with opposite finite differences, 12 hops' r²SCAN prefactors moved by 0.08 of a decade (root mean square; 20%), but the harmonic approximation itself wasn't tested. Converged again in cells eight times as large, in r²SCAN at the lower cutoff, 61 barriers moved by 0.10 eV (root mean square; 12% of their mean), and most where the defect rearranges the film widely. Nine more had saddles whose filled level lay over r²SCAN's conduction edge or within 0.3 eV of it, and at least four of those ionised. Even with their electrons kept at the defect, the nine fell by 25% on average (17% in HSE06 at those structures), and two by over 75%. At the same structures, 31 r²SCAN barriers differed in VASP by 0.05 eV (root mean square; 6%). Against the RPA at the same structures, 36 barriers of defects with H were on average 12% lower in r²SCAN, and 7 to 8% in HSE06 and DD-PBE0, while HISS's scattered by 12%. For 24 of bare vacancies, the root mean square difference was 5% in HSE06 and DD-PBE0, 10% in r²SCAN and 14% in HISS."}, "lab_check": {"levels": "We found no measured thermodynamic level or formation energy of this defect in an amorphous film, so those and their trends with composition are unchecked. In crystalline ZnO, r²SCAN makes H on an O site a shallow donor, as is observed. Five of hydrogen's harmonic wavenumbers in crystalline ZnO and In₂O₃ were 5.3% from measured ones in r²SCAN (root mean square, with the stretches' anharmonicity taken out), which just misses our bar of 5%. This defect's two were 8% low and 5% high. HSE06's gap of amorphous InGaZnO₄ is 21% under measured ones, and DD-PBE0's and HISS's are 8 to 9% over.", "hops": "We found no measured barrier or rate that is known to be this defect's, so these values are unchecked. Models of films' anneals and transistors' drift that were built on like calculations have missed their tests against measurements."}, "density_g/cm³": 5.75, "sites": "24 in 8 cells, each chosen at random, apart from its cell's others", "of_which_are_in_a_lower_form_of_their_cell,_to_which_the_defect_led,_and_needn't_be_typical": 3, "mean_gap_eV": {"r²SCAN": 1.34}, "sites_that_trap_no_further_electrons_in_r²SCAN,_which_alone_searched_them": 0, "other_sites_by_their_stable_charge_at_the_conduction_edge,_before_any_hop": {"r²SCAN": {"+1": 24}}, "sites_whose_lowest_way_out_found_in_r²SCAN_is_to_ionise,_by_charge": {"+1": 2}, "the level (+1/−1) from the conduction edge, in eV": {"sites": 23, "mean": {"r²SCAN": 0.7}, "standard_deviation": {"r²SCAN": 0.28}, "least": {"r²SCAN": 0.14}, "most": {"r²SCAN": 1.02}, "note": "At 1 of the film's sites the form at charge −1 lies over 1 eV above another trap that its search found, and such sites raise the mean. At 12 of those 23 sites it rests on a form that is shallow in r²SCAN, with a filled level over the conduction edge or within 0.3 eV of it, and half or more of such forms ionised in a larger cell."}, "the level (+1/−1) from the conduction edge once each charge has made the most downhill of its lowest few hops, if any, in eV": {"sites": 22, "mean": {"r²SCAN": 0.8}, "standard_deviation": {"r²SCAN": 0.23}, "least": {"r²SCAN": 0.2}, "most": {"r²SCAN": 1.14}, "note": "At 1 of the film's sites the form at charge −1 lies over 1 eV above another trap that its search found, and such sites raise the mean. At 11 of those 22 sites it rests on a form that is shallow in r²SCAN, with a filled level over the conduction edge or within 0.3 eV of it, and half or more of such forms ionised in a larger cell."}, "the formation energy at charge +1, in eV": {"sites": 24, "mean": {"r²SCAN": 3.07}, "standard_deviation": {"r²SCAN": 0.37}, "least": {"r²SCAN": 2.21}, "most": {"r²SCAN": 3.78}}, "the formation energy at charge −1, in eV": {"sites": 23, "mean": {"r²SCAN": 4.48}, "standard_deviation": {"r²SCAN": 0.44}, "least": {"r²SCAN": 3.68}, "most": {"r²SCAN": 5.37}, "note": "At 1 of the film's sites the form at charge −1 lies over 1 eV above another trap that its search found, and such sites raise the mean. At 12 of those 23 sites it rests on a form that is shallow in r²SCAN, with a filled level over the conduction edge or within 0.3 eV of it, and half or more of such forms ionised in a larger cell."}, "the trapped electrons' Kohn–Sham level, where it's the highest filled one, at charge −1, from the conduction edge, in eV": {"sites": 22, "mean": {"r²SCAN": -0.29}, "standard_deviation": {"r²SCAN": 0.34}, "least": {"r²SCAN": -0.85}, "most": {"r²SCAN": 0.47}, "note": "It leaves out any site whose level is buried in the valence band in one of these methods, and so may be too shallow. At 12 of those 22 sites it rests on a form that is shallow in r²SCAN, with a filled level over the conduction edge or within 0.3 eV of it, and half or more of such forms ionised in a larger cell."}, "the energy of filling the same site's vacancy from H₂, from charge 0 to +1, for each H and with electrons at the conduction edge, in eV": {"sites": 14, "mean": {"r²SCAN": -0.65}, "standard_deviation": {"r²SCAN": 0.3}, "least": {"r²SCAN": -1.27}, "most": {"r²SCAN": -0.1}}, "the energy of filling the same site's vacancy from H₂, from charge +2 to +1, for each H and with electrons at the conduction edge, in eV": {"sites": 16, "mean": {"r²SCAN": -0.41}, "standard_deviation": {"r²SCAN": 0.47}, "least": {"r²SCAN": -1.34}, "most": {"r²SCAN": 0.6}}, "the barrier of the lowest hop found at charge +1 (from H on metal to a hydroxyl), in eV": {"sites": 20, "mean": {"r²SCAN": 1.26}, "standard_deviation": {"r²SCAN": 0.26}, "least": {"r²SCAN": 0.86}, "most": {"r²SCAN": 1.69}, "note": "In r²SCAN the defect would probably ionise first at 1 of them."}, "log10 of the rate per second of the lowest hop found at charge +1 (from H on metal to a hydroxyl), at 100 °C": {"sites": 20, "mean": {"r²SCAN": -2.3}, "standard_deviation": {"r²SCAN": 3.3}}, "log10 of the rate per second of the lowest hop found at charge +1 (from H on metal to a hydroxyl), at 250 °C": {"sites": 20, "mean": {"r²SCAN": 2.1}, "standard_deviation": {"r²SCAN": 2.3}}, "log10 of the rate per second of the lowest hop found at charge +1 (from H on metal to a hydroxyl), at 400 °C": {"sites": 20, "mean": {"r²SCAN": 4.7}, "standard_deviation": {"r²SCAN": 1.8}}, "the barrier of the lowest hop found at charge +1 (H moves among the metals), in eV": {"sites": 22, "mean": {"r²SCAN": 1.41}, "standard_deviation": {"r²SCAN": 0.59}, "least": {"r²SCAN": 0.33}, "most": {"r²SCAN": 2.34}, "note": "In r²SCAN the defect would probably ionise first at 2 of them."}, "log10 of the rate per second of the lowest hop found at charge +1 (H moves among the metals), at 100 °C": {"sites": 22, "mean": {"r²SCAN": -5.2}, "standard_deviation": {"r²SCAN": 8.0}}, "log10 of the rate per second of the lowest hop found at charge +1 (H moves among the metals), at 250 °C": {"sites": 22, "mean": {"r²SCAN": 0.2}, "standard_deviation": {"r²SCAN": 5.7}}, "log10 of the rate per second of the lowest hop found at charge +1 (H moves among the metals), at 400 °C": {"sites": 22, "mean": {"r²SCAN": 3.1}, "standard_deviation": {"r²SCAN": 4.5}}}